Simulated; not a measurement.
{"formula": "Cs4Ag2SbP", "space_group": "Amm2", "property": "relaxed structure and formation energy", "method": {"name": "r²SCAN+rVV10", "program": "dft"}, "notes": ["A learned potential took the relaxation's first steps, and DFT finished it. No distortion of lower symmetry was looked for, except any that an order of spins or orbitals brings, so the crystal may be unstable against one.", "The values with spin–orbit coupling rest on a further run, with no atom moved. All the others leave it out.", "The hull is built from a list of measured and predicted phases of these elements, in the same method. Most of those were relaxed by a learned potential and then loosely by DFT, which in a few left the potential's cell as it was.", "In our tests the cohesive energies of 22 transition metals missed by 0.4 eV per atom on average, and a compound carries its elements' errors in proportion.", "A label such as Cs1 counts that element's sites, in the structure's order.", "The formation energy is relative to bcc Cs, fcc Ag, rhombohedral Sb and black P (measured enthalpies usually start from red P or else from white P, which lies higher).", "Our list of phases has no other structure of this formula, so none was compared.", "The gap in r²SCAN+rVV10 is typically 20 to 30% too narrow, by our tests."], "structure": {"cell": {"a": 6.588, "b": 11.25, "c": 8.079}, "sites": [["Cs", "4d", 0, 0.1643, 0], ["Cs", "4e", 0.5, 0.1743, 0.3], ["Ag", "4c", 0.2766, 0, 0.6745], ["Sb", "2a", 0, 0, 0.4297], ["P", "2b", 0.5, 0, 0.914]], "relaxed_in": "r²SCAN+rVV10", "before_relaxation": {"source": "a calculated one from the Open Quantum Materials Database", "space_group": "Amm2", "cell": {"a": 6.822, "b": 11.414, "c": 8.234}, "sites": [["Cs", "4d", 0, 0.1647, 0], ["Cs", "4e", 0.5, 0.1739, 0.3026], ["Ag", "4c", 0.2746, 0, 0.6726], ["Sb", "2a", 0, 0, 0.4311], ["P", "2b", 0.5, 0, 0.9045]]}}, "values": {"formation_energy_eV_per_atom": -0.471, "energy_above_hull_meV_per_atom": 11, "cohesive_energy_eV_per_atom": 2.44, "band_gap_eV": 1.26, "gap_is_direct": false, "least_direct_gap_eV": 1.33, "density_g_per_cm3": 4.99, "volume_Å3_per_atom": 37.43, "magnetic_order": "none", "formation_energy_with_spin_orbit_eV_per_atom": -0.471, "band_gap_with_spin_orbit_eV": 1.25, "least_direct_gap_with_spin_orbit_eV": 1.32, "dimensions_of_bonding": 3, "is_polar": true, "nearest_neighbours_Å": {"Ag–P": 2.43, "Ag–Sb": 2.69, "Cs–P": 3.68, "Cs–Ag": 3.7}, "neighbours": {"Cs1": "4 Ag (2 at 3.70 and 2 at 4.42 Å), 7 Cs (1 at 3.70, 4 at 4.09 and 2 at 4.48 Å), 2 Sb at 3.82 and 3.93 Å and 2 P at 3.84 Å", "Cs2": "2 P at 3.68 and 3.78 Å, 4 Ag (2 at 3.89 and 2 at 4.08 Å), 5 Cs (1 at 3.92 and 4 at 4.09 Å) and 2 Sb at 3.97 Å", "Ag": "1 P at 2.43 Å, 1 Sb at 2.69 Å, 1 Ag at 2.94 Å and 8 Cs at 3.70 to 4.42 Å [1 more Ag at 3.64 Å]", "Sb": "2 Ag at 2.69 Å (85° apart) and 8 Cs (2 at 3.82, 2 at 3.93 and 4 at 3.97 Å)", "P": "2 Ag at 2.43 Å (75° apart) and 8 Cs (2 at 3.68, 2 at 3.78 and 4 at 3.84 Å)"}, "lowest_mixture_of_other_formulas": [{"formula": "Cs3Ag3P2", "space_group": "R-3m", "share_of_atoms": 0.5, "formation_energy_eV_per_atom": -0.413, "structure_is_from": "OQMD"}, {"formula": "Cs5AgSb2", "space_group": "R-3m", "share_of_atoms": 0.5, "formation_energy_eV_per_atom": -0.551, "structure_is_from": "Alexandria"}], "energy_above_that_mixture_meV_per_atom": 11}, "notes_on_the_results": {"notes": ["No moments survive from a start with parallel spins.", "The band gap is indirect, from Γ to the zone-boundary point k = (0, 0.5, 0.5). The least direct gap lies at Γ. Here k is in the reciprocal axes of the conventional cell."], "on_the_method": {"known_error": "On compounds with a large volume per atom in our tests, it missed measured formation enthalpies by 0.06 eV per atom and volumes by 1.7% on average. Its competing phases and elements may have used any of our builds. Put on one zero, their energies agreed within 0.13 meV per atom in nine of ten, but about one magnetic run in fifty ended in another state."}}, "run_times": {"relaxation_and_ground_state": ["The learned potential PET-MAD, first guess at the structure, which DFT may not use (8 atoms): 9 s on 4 vCPUs (AMD EPYC).", "r²SCAN+rVV10 single point, 2 runs (8 atoms): 7 s (3×3×3 k-mesh) and 20 s (36 k-points, spin-polarised) on 4 vCPUs (Intel Xeon).", "r²SCAN+rVV10 relaxation (8 atoms, 36 k-points, 6 steps): 28 s on 4 vCPUs (Intel Xeon).", "r²SCAN+rVV10 relaxation (8 atoms, 144 k-points, 4 steps): 20 s on 16 vCPUs (Intel Xeon).", "r²SCAN+rVV10 single point with band energies, 3 runs (8 atoms, 36 k-points): from 10 s (bands at 9 k-points) to 31 s (bands at 56 k-points) on 4 vCPUs (Intel Xeon), summing to 55 s.", "r²SCAN+rVV10+SOC single point with band energies (8 atoms, 3×3×3 k-mesh, bands at 11 k-points): 8 s on 16 vCPUs (Intel Xeon).", "Together these used 15 vCPU-minutes."]}}